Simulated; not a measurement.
{"formula": "Sr2CaP2", "space_group": "Ibam", "property": "point defect", "of": {"defect": "Ca vacancy"}, "method": {"name": "r²SCAN+rVV10 supercell at one k-point, searched from several starting structures in PBEsol, corrected for its size, and set against HSE06's band edges", "program": "VASP 6.6.1, with our DFT code for the band edges and the permittivity, and pydefect 0.10.1 for the correction"}, "notes": ["Charges from +4 to −2 were calculated, in a supercell of 50 atoms whose images lie 11.9 Å apart. There, at one mean-value k-point, away from Γ, VASP relaxed 27 defect structures with PBEsol, and then, with r²SCAN+rVV10, the best at each charge that the defect held. A relaxation stops, often at its first step in the second functional, once it is predicted to gain under 4 meV more in the first or 8 meV in the second, and that gain is counted. One that runs out of steps may have up to 50 meV left. The size correction (after Kumagai and Oba) uses a static permittivity of 11 to 43 by axis.", "The remaining notes are on the crystal's structure and ground state.", "The gap in r²SCAN+rVV10 is typically 20 to 30% too narrow, by our tests."], "caution": "Some of these results are doubtful; see the notes after them.", "values": {"host_band_gap_eV": 1.96, "stable_charges": [4, 3, 2, 0, -2], "further_charges_may_be_stable": true, "transition_levels": [{"charges": "+4/+3", "above_valence_band_eV": 0.01, "below_conduction_band_eV": 1.95}, {"charges": "+3/+2", "above_valence_band_eV": 0.12, "below_conduction_band_eV": 1.84}, {"charges": "+2/0", "above_valence_band_eV": 0.37, "below_conduction_band_eV": 1.59}, {"charges": "0/-2", "above_valence_band_eV": 0.57, "below_conduction_band_eV": 1.39}], "formation_energy_with_fermi_level_at_valence_band_top_eV": {"+4": 1.2, "+3": 1.21, "+2": 1.33, "+1": 1.91, "0": 2.08, "-2": 3.23}, "formation_energy_with_fermi_level_in_mid_gap_eV": 1.27, "growth_for_these_energies": {"favours_the_defect": "most", "chemical_potentials_from_elements_at_0_K_eV": {"Ca": -1.19}, "in_equilibrium_with": ["the phases into which the crystal would decompose, in its place", "solid Sr₃P₂ from the Materials Project", "solid SrCa₂P₂ from Alexandria", "solid Sr₅P₄ (structure by analogy)"]}, "opposite_growth": {"chemical_potentials_from_elements_at_0_K_eV": {"Ca": -0.61}, "in_equilibrium_with": ["the phases into which the crystal would decompose, in its place", "solid Sr₃P₂ from the Materials Project", "solid SrCa₂P₂ from Alexandria", "solid Sr₅P₃ (structure by analogy)"], "adds_to_formation_energy_eV": 0.59}, "unpaired_electrons": {"+4": 0, "+3": 1, "+2": 0, "0": 0, "-2": 0}, "capture_of_a_carrier": {"charge_before": 2, "captures": "electron", "zero_phonon_line_eV": 1.38, "relaxation_energy_eV": 0.41, "mean_phonon_energy_meV": null, "huang_rhys_factor": null, "classical_barrier_to_nonradiative_capture_eV": null, "emission_peak_if_radiative_eV": 0.97, "emission_width_at_300_K_eV": 0.35}}, "structure": {"cell": {"a": 7.665, "b": 11.888, "c": 6.544}, "sites": [["Sr", "8j", 0.1401, 0.3535, 0], ["Ca", "4a", 0, 0, 0.25], ["P", "8j", 0.2471, 0.1105, 0]], "relaxed_in": "r²SCAN+rVV10", "starting_structure": "a calculated one from the Alexandria database"}, "ground_state": {"method": "r²SCAN+rVV10", "program": "our DFT code", "energy_above_hull_meV_per_atom": 49, "magnetic_order": "none"}, "notes_on_the_results": {"notes": ["Aligned by the mean electrostatic potential, HSE06's valence-band top lies 0.29 eV below r²SCAN+rVV10's, and its conduction-band bottom 0.13 eV above r²SCAN+rVV10's, whose gap is 1.54 eV with the supercell's settings. Unless it is said below, a deep level stays put while those edges move, so its depth changes by that edge's shift.", "The level (+2/0) takes more than one electron at once (negative U), and there the charge +1 lies 0.21 eV higher. The level (0/−2) takes more than one electron at once, but there the charge −1 lies 0.07 eV higher with its hole self-trapped (and its self-interaction taken out), so near that a negative U isn't shown.", "At a charge of −2, its 4 nearest P (at first 2.83 Å away) move about 0.2 Å outwards, and its 2 nearest Ca (at first 3.27 Å away) move about 0.3 Å inwards. At a charge of 0, one P atom nearby moves 1.0 Å towards the site, and then has 1 P at 2.33 Å, while one other P atom moves 0.9 Å towards the site. At a charge of +2, one P atom nearby moves 3.4 Å, into the empty site, and then has 2 P at 2.25 to 2.28 Å. At a charge of +3, with one unpaired electron and 63% of the atoms' spin on three P, one P atom nearby moves 3.3 Å, into the empty site, and then has 2 P at 2.18 to 2.22 Å. At a charge of +4, one P atom nearby moves 3.0 Å, into the empty site, and then has 3 P at 2.24 to 2.28 Å.", "These energies put the crystal 49 meV per atom above its competing phases of other formulas, so it is taken as level with them, which narrows the chemical potentials' range or fixes them.", "At a charge of +2 the defect can capture an electron from the conduction-band bottom, which frees 1.38 eV. The atoms then rearrange, by 22.5 amu^½ Å in mass-weighted distance, and give 0.41 eV to phonons, so the emission peaks at 0.97 eV. Of that relaxation, 0.15 eV is the correction for the cell's size, mostly for the ions' polarisation beyond it. The motion and its forces are only those within the cell. An atom moves by 1.5 Å or more, so that distance is too long if a like site lies nearer. By the forces that set off that motion, the phonons' mean energy is 18 meV, and so the Huang–Rhys factor is 23. That makes the band 0.20 eV wide at half its height in the cold, and 0.35 eV at 300 K. The two states' parabolas cross 0.57 eV up, which is the classical barrier to capture without light. Any error in HSE06's gap passes into these energies. This capture is at the level (+2/+1), 0.58 eV above the valence-band top and 1.38 eV below the conduction-band bottom. That isn't among the levels above, since the state at a charge of +1 misses being stable by 0.21 eV where it comes nearest. In that state, with one unpaired electron and 67% of the atoms' spin on two P, one P atom nearby moves 1.1 Å towards the site, and then has 1 P at 2.21 Å, while one other P atom moves 1.0 Å towards the site. One pair of parabolas doesn't describe so long a move, so the phonons' energy, the Huang–Rhys factor and the barrier can't be trusted. In our tests in GaN, this method's emission peaks were 0.15 to 0.9 eV too low.", "At a charge of 0 or above, the vacancy's holes can bond the anions around it in many ways. So further starting structures brought those anions together, or moved one towards the empty site. The most promising new structures, if any, were also relaxed in r²SCAN+rVV10, and count where it finds them clearly lower. A still lower one isn't ruled out. That near the valence-band top, and at so high a charge, (+4/+3) and (+3/+2) may not lie in the gap at all, given the error of the correction for the cell's size.", "With the Fermi level at the valence-band top, the formation energy is 2.72 eV at a charge of −1. By these runs that charge is never stable.", "With the Fermi level less than 0.35 eV below the conduction-band bottom its energy is below zero, so it would form until it had pushed the Fermi level back.", "The level (+4/+3) lies inside r²SCAN's own valence band, and would leave the gap if it moved with that edge to HSE06's. The level (+3/+2) lies inside r²SCAN's own valence band, and would leave the gap if it moved with that edge to HSE06's. The charge +3 is stable by only 0.05 eV, which is within this method's error, so it may not be stable at all. At a charge of +4 it has in effect become P on Ca's site beside a vacancy of P. No barrier to that change was calculated, so a plain vacancy may persist, with other levels. Only the nearest neighbours are listed, so longer bonds may be left out."], "on_the_method": {"known_error": "This sort of defect wasn't checked systematically, but donors' levels deeper than 0.1 eV were 0.4 eV from measured ones on average, and anion vacancies' 0.6 eV; formation energies were 0.5 eV off for Schottky and Frenkel pairs, nearly all in halides, and a like calculation of neutral oxygen vacancies was 0.8 eV off."}}, "run_times": {"this_property": ["Our DFT code, r²SCAN single point, 2 runs (10 atoms): 6 s (32 k-points) and 10 s (144 k-points) on 4 vCPUs (AMD EPYC).", "Our DFT code, r²SCAN single point with band energies, 3 runs (10 atoms): from 7 s (32 k-points, bands at 4 k-points) to 14 s (32 k-points, bands at 63 k-points) on 4 vCPUs, summing to 33 s.", "Our DFT code, HSE06 single point with band energies (10 atoms, 32 k-points, bands at 1 k-point): 48 s on 16 vCPUs (Intel Xeon).", "Our DFT code, r²SCAN DFPT Γ-point phonons, permittivity and Born charges with their ground state (10 atoms, 48 k-points, further k-points of its own for the field's response): 56 s on 16 vCPUs (AMD EPYC).", "Our DFT code, r²SCAN DFPT Γ-point phonons with their ground state (10 atoms, 240 k-points): 97 s on 16 vCPUs (Intel Xeon).", "pydefect, finite-size charge corrections, 40 runs: 2 to 6 s each on 4 vCPUs, summing to 1.9 min.", "Its runs, timed or not, include those on the perfect crystal, and any on an element, but not those behind its hull of competing phases."]}}